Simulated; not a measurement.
{"material": "Hf0.5Zr0.5O2, as a (101) film at +2% biaxial strain", "series": ["Hf0.5Zr0.5O2, in a cell of 32 formula units, as a film at +2% strain: the film's plane changes", "Hf0.5Zr0.5O2, in a cell of 32 formula units, as a (101) film: the strain changes", "Fluorite oxides, in a cell of 32 formula units, as a (101) film at +2% strain: the host changes"], "method": "Plane-wave PAW DFT in our DFT code, with static nuclei, in a neutral periodic cell of 32 formula units, Hf16Zr16O64. Structures were searched with the learned potential PET-MAD, which also proposed the steps, and relaxed on r²SCAN+rVV10's forces at the k-point (¼, ¼, ¼). Values in r²SCAN, PBEsol and LDA are each relaxed again in that functional, on its own lattice, and HSE06's are single points on the r²SCAN+rVV10 structures. Energies, gaps and charges are taken on four k-points that include Γ, after a search for lower electronic states, which also tries spin in the main method, and in the others if the gap is narrow. A gap is between the last filled and the first empty level there, a defect's included. The smooth cutoff is centred at 570 eV, or 510 eV in HSE06. The film is a bulk cell with no surfaces, whose plane is held at this strain from the same composition's stress-free polar phase (positive is tensile). It can stretch and shear out of that plane. The polar phase's long axis is a, its polar and spacer layers alternate along b, and its polar axis is c. Space groups are those of the pure oxides. The starting state was tested for a plateau by relaxing its atoms further, towards 0.001 eV/Å, and then its cell if they moved, and any fall of over 0.5 meV per formula unit was kept. The reversed states and any minimum on a route weren't tested so. The cations are in one fixed quasi-random arrangement. Coordinations are Hoppe's effective ones, with their weighted bond lengths. Uniform reversal is a climbing elastic band on which the rows of anions along c are held in step, as is the ions' net shift along a and b. The atoms are otherwise free. A barrier is its top over the starting state. That top wasn't tested for a second unstable direction, so a lower way may lie beside it. The polarisation is half the charge that a reversal moves along c, by Berry phases. Those phases, and the images' and the reversed state's energies, are at (¼, ¼, ¼). The steepest slope is the field along c at which the band's own path would run downhill throughout. Nothing is relaxed in a field, so it only estimates the intrinsic coercive field. Real films switch by nuclei and moving walls, at lower fields. The free path holds no atoms, and its barrier depends on the cell's size. It was searched with PET-MAD, on which its way between the saddles rests. The other methods have only the saddle that is highest in the main one.", "known_errors": ["The checks against measurements give mean differences, for r²SCAN+rVV10 unless another method is named. Our marks were set beforehand. A value's is in brackets, and changes between compositions or stresses have to be within 50% of their size, with 80% going the right way.", "The polarisation by the tetragonal route, against spontaneous ones inferred from Y-doped HfO2 films: 12% off on 3 values (mark 20%). This met our marks.", "That polarisation, against √3 times the remanent one of (111) HfO2 films with Ce, Y or Zr: 2.1 times as large on 5 values (mark 20%); the changes are 46% off; 2 of 2 go the right way. This missed our marks. A remanent value counts only the part of a film that is polar and switches.", "The steepest slope of a uniform reversal's energy against its polarisation, on the route where it's least, against the coercive fields along c of (111) HfO2 films with Ce, Y or Zr: 7.7 times as large on 5 values (mark 50%). This missed our marks. Films switch by nuclei and moving walls.", "Barriers have no measured values. Other dopants weren't checked, nor the effects of vacancies or strain.", "VASP's r²SCAN+rVV10 differs by 4% on 22 barriers (of 74 meV per formula unit on average).", "In undoped crystals, on 24 barriers (of 106 meV per formula unit on average), the differences from the RPA are 5% for r²SCAN+rVV10, 7% for r²SCAN, 5% for PBEsol, 9% for LDA and 12% for HSE06.", "The free path is searched twice, the second time harder, and the lower sound one is kept. ", "Our DFT code warns that the Berry phases' mesh is coarse, but 2×2×4 k-points changed 15 polarisations by 0.3% at most.", "Another quasi-random arrangement of the dopants changed 48 uniform barriers by 11% on average, and 37 meV per formula unit at most."], "starting_state": {"r²SCAN+rVV10": {"a_b_c_A": [5.26, 5.141, 5.072], "angles_deg": [89.9, 92.1, 89.9], "volume_per_cation_site_A3": 34.26, "by_element": {"Hf": {"coordination": 6.7, "bond_A": 2.144, "bader_charge_e": 2.74}, "Zr": {"coordination": 6.7, "bond_A": 2.155, "bader_charge_e": 2.69}, "O": {"coordination": 3.4, "bond_A": 2.149, "bader_charge_e": -1.36}}, "mean_anion_shifts_from_fluorite_A": {"tetragonal_along_a": 0.359, "polar_along_c": 0.266, "antipolar_along_c": 0.26}, "mean_stress_in_the_plane_GPa": 6.9}, "gap_eV": {"r²SCAN+rVV10": 4.48, "HSE06": 5.63}}, "uniform_reversal": {"by the tetragonal structure": {"motion": "The threefold oxygens go back through their fluorite sites, and the same layers end polar.", "barrier_meV_per_formula_unit": {"r²SCAN+rVV10": 43.4, "r²SCAN": 42.0, "PBEsol": 41.3, "LDA": 41.1, "HSE06": 42.3}, "polarisation_uC_per_cm2": {"r²SCAN+rVV10": 48.1, "r²SCAN": 45.7, "PBEsol": 48.8, "LDA": 51.3}, "steepest_slope_as_a_field_there_and_back_MV_per_cm": {"r²SCAN+rVV10": [10.7, 10.4], "r²SCAN": [8.9, 9.3], "PBEsol": [10.3, 9.9], "LDA": [10.9, 10.9]}, "reversed_state's_energy_meV_per_formula_unit": {"r²SCAN+rVV10": 0.0, "r²SCAN": 0.0, "PBEsol": -0.1, "LDA": -0.1}, "r²SCAN+rVV10": {"tetragonal_minimum": "a distorted one, in which only 56% of the Hf and Zr that could have eight bonds keep them", "polarisation_normal_to_the_film_uC_per_cm2": 34.0, "anions'_mean_travel_against_the_cations_A": 0.531, "effective_charge_of_an_anion_over_that_travel_e": -1.94, "images": {"charge_switched_uC_per_cm2": [0.0, 7.2, 14.7, 23.3, 33.1, 41.4, 47.1, 52.4, 56.7, 70.7, 81.4, 88.6, 96.1], "energy_meV_per_formula_unit": [0.0, 7.7, 24.2, 38.9, 43.4, 40.2, 36.9, 40.8, 42.6, 40.5, 23.6, 8.2, 0.0], "largest_force_left_eV_per_A": 0.05}}, "top": {"r²SCAN+rVV10": {"a_b_c_A": [5.228, 5.141, 5.062], "angles_deg": [89.8, 92.6, 89.8], "volume_per_cation_site_A3": 33.97, "by_element": {"Hf": {"coordination": 6.2, "bond_A": 2.122, "bader_charge_e": 2.73}, "Zr": {"coordination": 6.3, "bond_A": 2.143, "bader_charge_e": 2.7}, "O": {"coordination": 3.2, "bond_A": 2.134, "bader_charge_e": -1.36}}, "mean_anion_shifts_from_fluorite_A": {"tetragonal_along_a": 0.309, "polar_along_c": 0.078, "antipolar_along_c": 0.087}, "mean_stress_in_the_plane_GPa": 2.7}, "gap_eV": {"r²SCAN+rVV10": 4.69, "HSE06": 5.83}}}, "with the layers changing roles": {"motion": "The spacer layers turn polar as the polar ones turn into spacers. Halfway is the Pbcn structure, or the tetragonal one where the antipolar shift vanishes.", "barrier_meV_per_formula_unit": {"r²SCAN+rVV10": 82.2, "r²SCAN": 56.5, "PBEsol": 80.8, "HSE06": 44.8}, "HSE06_along_the_band": {"about": "The r²SCAN+rVV10 top is image 7, where the start is 0. HSE06 was run on each inner image whose r²SCAN+rVV10 energy over the start is positive and exceeds 80% of HSE06's at that top, and its highest counts as its top. Its own path wasn't relaxed.", "energy_by_image_meV_per_formula_unit": {"2": 24.8, "3": 41.5, "4": 43.7, "5": 37.4, "6": 31.9, "7": 39.6, "8": 44.8, "9": 41.3, "10": 25.4}}, "another_way": "In r²SCAN+rVV10 this band keeps an antipolar shift halfway, as the Pbcn structure does. A second band to the same state, begun by the tetragonal structure, has a barrier of 45.8 meV per formula unit. So this route's other values aren't for the lowest way to that state.", "polarisation_uC_per_cm2": {"r²SCAN+rVV10": 48.1, "r²SCAN": 45.7, "PBEsol": 48.8, "LDA": 51.4}, "steepest_slope_as_a_field_there_and_back_MV_per_cm": {"r²SCAN+rVV10": [16.6, 15.9], "r²SCAN": [13.4, 12.7], "PBEsol": [16.5, 15.6]}, "reversed_state's_energy_meV_per_formula_unit": {"r²SCAN+rVV10": 1.1, "r²SCAN": 1.1, "PBEsol": 0.9, "LDA": 1.1}, "no_field": "In LDA the band takes another way, or is too irregular for one.", "antipolar_shift_near_halfway_A": {"r²SCAN+rVV10": 0.33, "r²SCAN": 0.35, "PBEsol": 0.33, "LDA": 0.01}, "r²SCAN+rVV10": {"polarisation_normal_to_the_film_uC_per_cm2": 34.0, "anions'_mean_travel_against_the_cations_A": 0.532, "effective_charge_of_an_anion_over_that_travel_e": -1.93, "images": {"charge_switched_uC_per_cm2": [0.0, 8.7, 17.5, 25.8, 33.9, 40.4, 47.8, 55.8, 62.2, 69.9, 78.3, 87.3, 96.2], "energy_meV_per_formula_unit": [0.0, 11.4, 39.4, 66.4, 79.8, 81.6, 81.1, 82.4, 79.8, 66.4, 40.4, 12.5, 1.1], "largest_force_left_eV_per_A": 0.03}}, "top": {"r²SCAN+rVV10": {"a_b_c_A": [5.505, 5.141, 5.111], "angles_deg": [89.9, 88.9, 89.9], "volume_per_cation_site_A3": 36.16, "by_element": {"Hf": {"coordination": 5.8, "bond_A": 2.093, "bader_charge_e": 2.74}, "Zr": {"coordination": 5.7, "bond_A": 2.107, "bader_charge_e": 2.7}, "O": {"coordination": 2.9, "bond_A": 2.1, "bader_charge_e": -1.36}}, "mean_anion_shifts_from_fluorite_A": {"tetragonal_along_a": 0.486, "polar_along_c": -0.049, "antipolar_along_c": 0.304}, "mean_stress_in_the_plane_GPa": 4.7}, "gap_eV": {"r²SCAN+rVV10": 5.05, "HSE06": 6.21}}}, "across the cation planes": {"motion": "The threefold oxygens go on through a plane of cations, by the Pbcm structure. That moves charge the opposite way to the other two routes.", "barrier_meV_per_formula_unit": {"r²SCAN+rVV10": 180.9, "r²SCAN": 193.3, "PBEsol": 182.5, "LDA": 181.8, "HSE06": 211.2}, "polarisation_uC_per_cm2": {"r²SCAN+rVV10": 70.5, "r²SCAN": 72.2, "PBEsol": 70.1, "LDA": 69.6}, "steepest_slope_as_a_field_there_and_back_MV_per_cm": {"r²SCAN+rVV10": [17.4, 17.5], "r²SCAN": [18.1], "PBEsol": [17.9, 17.9], "LDA": [18.4, 18.5]}, "reversed_state's_energy_meV_per_formula_unit": {"r²SCAN+rVV10": 1.1, "r²SCAN": 1.1, "PBEsol": 1.0, "LDA": 1.1}, "r²SCAN+rVV10": {"polarisation_normal_to_the_film_uC_per_cm2": 49.8, "anions'_mean_travel_against_the_cations_A": 0.736, "effective_charge_of_an_anion_over_that_travel_e": -2.05, "images": {"charge_switched_uC_per_cm2": [0.0, 8.7, 20.7, 36.3, 53.2, 70.7, 88.2, 105.1, 120.5, 132.4, 141.0], "energy_meV_per_formula_unit": [0.0, 11.2, 48.7, 106.5, 159.3, 180.5, 159.5, 106.6, 49.2, 12.3, 1.1], "largest_force_left_eV_per_A": 0.03}}, "top": {"r²SCAN+rVV10": {"a_b_c_A": [5.278, 5.141, 4.991], "angles_deg": [90.0, 92.8, 90.0], "volume_per_cation_site_A3": 33.82, "by_element": {"Hf": {"coordination": 6.0, "bond_A": 2.127, "bader_charge_e": 2.72}, "Zr": {"coordination": 6.1, "bond_A": 2.143, "bader_charge_e": 2.68}, "O": {"coordination": 3.0, "bond_A": 2.122, "bader_charge_e": -1.35}}, "mean_anion_shifts_from_fluorite_A": {"tetragonal_along_a": 0.356, "polar_along_c": 0.625, "antipolar_along_c": 0.625}, "mean_stress_in_the_plane_GPa": 10.3}, "gap_eV": {"r²SCAN+rVV10": 4.58, "HSE06": 5.55}}}}, "easiest_uniform_route": {"r²SCAN+rVV10": "by the tetragonal structure", "HSE06": "by the tetragonal structure", "note": "r²SCAN+rVV10 counts the second band with the layers changing roles. The other methods have only the first bands."}, "lowest_free_path_found": {"search": "PET-MAD relaxed 14 paths, towards 3 reversed states. The one that was kept, by its r²SCAN+rVV10 top, began as the route by the tetragonal structure, taken as a moving front. It has 2 high summits in PET-MAD, of which r²SCAN+rVV10 refined 2. No path began from the second, lower band with the layers changing roles, which might have led to a lower one.", "barrier_meV_per_formula_unit": {"r²SCAN+rVV10": 41.8, "r²SCAN": 37.7, "PBEsol": 39.3, "LDA": 38.1, "HSE06": 41.0}, "note": "Its rows of oxygen are in step at its top, as at a saddle of uniform reversal, though a single atom can lead the motion there.", "r²SCAN+rVV10": {"barrier_eV_per_cell": 1.34, "rows_of_oxygen_at_the_top": {"under a fifth of the way": 0, "on their way": 8, "over four fifths of the way": 0}}, "top": {"r²SCAN+rVV10": {"a_b_c_A": [5.225, 5.141, 5.061], "angles_deg": [89.9, 92.6, 89.9], "volume_per_cation_site_A3": 33.95, "by_element": {"Hf": {"coordination": 6.3, "bond_A": 2.125, "bader_charge_e": 2.73}, "Zr": {"coordination": 6.3, "bond_A": 2.144, "bader_charge_e": 2.7}, "O": {"coordination": 3.2, "bond_A": 2.135, "bader_charge_e": -1.36}}, "mean_anion_shifts_from_fluorite_A": {"tetragonal_along_a": 0.306, "polar_along_c": 0.072, "antipolar_along_c": 0.083}, "mean_stress_in_the_plane_GPa": 2.8}, "gap_eV": {"r²SCAN+rVV10": 4.67, "HSE06": 5.81}}}, "changes": {"from": "Hf0.5Zr0.5O2, as a (101) film at 0% biaxial strain", "the barrier to uniform reversal by the tetragonal structure, in meV per formula unit": {"r²SCAN+rVV10": -20.2, "r²SCAN": -20.5, "PBEsol": -19.1, "LDA": -17.1, "HSE06": -18.8, "methods_agree_on_the_sign": "yes"}, "the barrier to uniform reversal with the layers changing roles, in meV per formula unit": {"r²SCAN+rVV10": 6.0, "r²SCAN": 0.7, "PBEsol": 9.1, "HSE06": 1.2, "methods_agree_on_the_sign": "too close to tell among these, but there is no value in LDA"}, "the barrier to uniform reversal across the cation planes, in meV per formula unit": {"r²SCAN+rVV10": 27.0, "r²SCAN": 26.0, "PBEsol": 24.7, "LDA": 27.1, "HSE06": 26.0, "methods_agree_on_the_sign": "yes"}, "the barrier on the lowest free path found, in meV per formula unit": {"methods_agree_on_the_sign": "yes", "note": "The two paths lead to different reversed states, by different routes, which the methods can rank differently. The two paths differ in kind, as only one has its rows in step at its top."}, "the polarisation that reverses by the tetragonal structure, in μC/cm²": {"r²SCAN+rVV10": -5.8, "r²SCAN": -6.3, "PBEsol": -5.7, "LDA": -5.4, "methods_agree_on_the_sign": "yes"}, "the polarisation that reverses across the cation planes, in μC/cm²": {"r²SCAN+rVV10": 3.2, "r²SCAN": 3.7, "PBEsol": 3.2, "LDA": 2.8, "methods_agree_on_the_sign": "yes"}}, "r²SCAN+rVV10_structure_at_the_top_by_the_tetragonal_structure": {"cell_A": [[10.454, 0.029, -0.208], [0.0, 10.281, 0.0], [-0.257, 0.029, 10.12]], "fractional_positions": {"Hf": "0.0070 0.0061 0.0093; 0.0080 0.0135 0.5096; 0.9960 0.2547 0.7594; 0.0089 0.5132 0.5077; 0.9877 0.7577 0.2667; 0.2598 0.2420 0.5075; 0.2594 0.7419 0.5072; 0.4966 0.2550 0.2616; 0.4881 0.2573 0.7677; 0.5069 0.5115 0.0110; 0.5073 0.5065 0.5101; 0.4971 0.7541 0.2620; 0.7425 0.9933 0.7658; 0.7591 0.2403 0.0070; 0.7519 0.2409 0.5133; 0.7599 0.7403 0.0078", "Zr": "0.9897 0.2562 0.2658; 0.0055 0.5045 0.0100; 0.9951 0.7547 0.7614; 0.2452 0.9929 0.2648; 0.2439 0.9985 0.7645; 0.2515 0.2436 0.0138; 0.2466 0.4940 0.2648; 0.2440 0.4985 0.7645; 0.2516 0.7428 0.0138; 0.5063 0.0110 0.0105; 0.5060 0.0064 0.5109; 0.4900 0.7550 0.7672; 0.7447 0.9981 0.2653; 0.7451 0.4970 0.2651; 0.7440 0.4909 0.7645; 0.7532 0.7424 0.5140", "O": "0.1539 0.1177 0.1311; 0.1059 0.1326 0.3844; 0.1528 0.1357 0.6353; 0.1011 0.1287 0.8840; 0.0908 0.3772 0.1518; 0.1554 0.3855 0.4076; 0.0830 0.3955 0.6571; 0.1538 0.3820 0.9021; 0.1553 0.6175 0.1310; 0.1058 0.6337 0.3823; 0.1533 0.6344 0.6338; 0.1026 0.6278 0.8841; 0.0881 0.8782 0.1525; 0.1549 0.8851 0.4075; 0.0837 0.8956 0.6578; 0.1541 0.8840 0.9041; 0.4038 0.1215 0.1395; 0.3548 0.1160 0.3888; 0.4040 0.1218 0.6391; 0.3528 0.1281 0.8875; 0.3395 0.3617 0.1540; 0.4065 0.3635 0.4029; 0.3340 0.3625 0.6532; 0.4032 0.3770 0.8998; 0.4047 0.6200 0.1408; 0.3560 0.6150 0.3909; 0.4036 0.6189 0.6398; 0.3537 0.6260 0.8901; 0.3390 0.8611 0.1540; 0.4058 0.8624 0.4020; 0.3347 0.8642 0.6509; 0.4023 0.8762 0.8987; 0.6534 0.1358 0.1365; 0.6034 0.1300 0.3856; 0.6552 0.1198 0.6326; 0.6045 0.1304 0.8828; 0.5858 0.3938 0.1577; 0.6554 0.3827 0.4044; 0.5860 0.3793 0.6524; 0.6528 0.3810 0.9052; 0.6535 0.6349 0.1368; 0.6034 0.6284 0.3855; 0.6532 0.6199 0.6332; 0.6050 0.6299 0.8861; 0.5851 0.8946 0.1596; 0.6552 0.8832 0.4048; 0.5876 0.8814 0.6553; 0.6549 0.8822 0.9068; 0.9039 0.1196 0.1389; 0.8543 0.1276 0.3892; 0.9035 0.1205 0.6385; 0.8536 0.1123 0.8901; 0.8370 0.3661 0.1476; 0.9035 0.3785 0.3971; 0.8362 0.3597 0.6524; 0.9042 0.3616 0.8996; 0.9053 0.6225 0.1376; 0.8549 0.6284 0.3863; 0.9037 0.6206 0.6361; 0.8537 0.6143 0.8878; 0.8343 0.8626 0.1537; 0.9042 0.8777 0.4004; 0.8355 0.8615 0.6563; 0.9058 0.8619 0.9054"}}, "notes_on_the_results": {"doubts": ["In LDA the band with the layers changing roles settled on another way than in r²SCAN+rVV10, so its top (43.4 meV per formula unit) isn't counted as this route's barrier."]}, "run_times": ["tighter r²SCAN+rVV10 relaxations of the phases in our DFT code, 7 runs (96 atoms): 55 to 124 s each on 8 vCPUs (AMD EPYC 9755, Intel Xeon, Intel Xeon Platinum 8488C).", "one route's r²SCAN+rVV10 relaxations and elastic bands in our DFT code, with starts and steps from PET-MAD, 5 runs (96 atoms): 541 to 970 s each on 8 vCPUs (AMD EPYC 9755).", "a search for paths with PET-MAD, and its r²SCAN+rVV10 saddles in our DFT code, 2 runs (96 atoms): 902 to 1,921 s each on 16 vCPUs (Intel Xeon 6975P-C, Intel Xeon Platinum 8488C).", "r²SCAN+rVV10 single points in our DFT code, with a search for lower electronic states and Bader charges (96 atoms): 1,968 s on 8 vCPUs (AMD EPYC 9755).", "the phases, bands and saddle relaxed again in r²SCAN, in our DFT code, with steps from PET-MAD (96 atoms): 1,841 s on 8 vCPUs (AMD EPYC 9755).", "tighter r²SCAN relaxations of the phases in our DFT code (96 atoms): 297 s on 8 vCPUs (AMD EPYC 9755).", "r²SCAN single points in our DFT code, with a search for lower electronic states (96 atoms): 836 s on 8 vCPUs (AMD EPYC 9755).", "the phases, bands and saddle relaxed again in PBEsol, in our DFT code, with steps from PET-MAD (96 atoms): 1,466 s on 8 vCPUs (AMD EPYC 9755).", "tighter PBEsol relaxations of the phases in our DFT code (96 atoms): 271 s on 8 vCPUs (AMD EPYC 9755).", "PBEsol single points in our DFT code, with a search for lower electronic states (96 atoms): 321 s on 8 vCPUs (Intel Xeon 6975P-C).", "the phases, bands and saddle relaxed again in LDA, in our DFT code, with steps from PET-MAD (96 atoms): 4,582 s on 8 vCPUs (Intel Xeon Platinum 8488C).", "tighter LDA relaxations of the phases in our DFT code (96 atoms): 201 s on 8 vCPUs (AMD EPYC 9755).", "LDA single points in our DFT code, with a search for lower electronic states (96 atoms): 173 s on 8 vCPUs (AMD EPYC 9755).", "HSE06 single points in our DFT code, with a search for lower electronic states, 2 runs (96 atoms): 79 to 81 s each on one H100.", "r²SCAN+rVV10 single points in our DFT code, with a search for lower electronic states and Berry phases (96 atoms): 2,208 s on 8 vCPUs (AMD EPYC 9755).", "r²SCAN single points in our DFT code, with a search for lower electronic states and Berry phases (96 atoms): 2,867 s on 8 vCPUs (AMD EPYC 9755).", "PBEsol single points in our DFT code, with a search for lower electronic states and Berry phases (96 atoms): 670 s on 8 vCPUs (AMD EPYC 9755).", "LDA single points in our DFT code, with a search for lower electronic states and Berry phases (96 atoms): 686 s on 8 vCPUs (AMD EPYC 9755).", "r²SCAN+rVV10 single points in our DFT code, with a search for lower electronic states (96 atoms): 223 s on 8 vCPUs (AMD EPYC 9755)."]}